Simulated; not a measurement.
{"formula": "SrRuO4", "space_group": "I4_1/amd", "property": "band gap", "method": {"name": "HSE06, without phonons or spin–orbit coupling", "program": "dft", "known_error": "In our one test on a magnet of a 4d or 5d metal HSE06's gap was about 2 eV wider than the measured one, and in 44 magnetic insulators of 3d metals it missed by 0.7 eV on average."}, "notes": ["An atomic sphere holds only a third to three quarters of a 4d or 5d ion's spin.", "Coordinates of k are in the reciprocal axes of the conventional cell.", "The remaining notes are on the crystal's structure and ground state.", "r²SCAN can choose the wrong magnetic order, or give one to a crystal that really has none."], "caution": "The crystal's structure or ground state is in some doubt; see the notes after the results.", "values": {"band_gap_eV": 2.49, "gap_type": "indirect", "valence_top_at": "zone-boundary point k = (0.5, 0.5, 0.5)", "conduction_bottom_at": "Γ", "least_direct_gap_eV": 2.64, "least_direct_gap_at": "zone-boundary point k = (1, 0, 0)", "sizes_of_the_largest_moments_within_atomic_spheres_μB": {"Ru": 0.82, "O": 0.17}}, "structure": {"origin_choice": 2, "cell": {"a": 7.677, "c": 6.76}, "sites": [["Sr", "4a", 0, 0.75, 0.125], ["Ru", "4b", 0, 0.25, 0.375], ["O", "16h", 0, 0.0707, 0.2106]], "relaxed_in": "r²SCAN", "starting_structure": "a calculated one from the Alexandria database"}, "ground_state": {"method": "r²SCAN", "program": "dft", "energy_above_hull_meV_per_atom": 28, "band_gap_eV": 1.22, "magnetic_order": "antiferromagnetic"}, "notes_on_the_results": {"notes": ["The remaining notes are on the crystal's structure and ground state.", "The crystal lies 28 meV per atom above another structure of this formula, one from our own calculations in space group I4_1/a.", "The ground state leaves out spin–orbit coupling, which is strong on Ru, and can change or remove the moments, and with them the order and any gap."]}, "run_times": {"this_property": ["HSE06 single point with band energies (12 atoms, 32 k-points, bands at 1 k-point, spin-polarised): 33 s on 16 vCPUs (AMD EPYC)."]}}